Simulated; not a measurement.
{"formula": "Pd14AuTe", "space_group": "Amm2", "property": "Bader charges", "method": {"name": "r²SCAN, with Bader's analysis of the density", "program": "our DFT code", "known_error": "In our tests on over 100 crystals, our DFT code's and VASP's mean charges of an element differed by 0.01 e in the median, and by about 0.3 e at most, in perchlorates, where our DFT code's match a calculation with all the electrons."}, "notes": ["A Bader charge is not an oxidation state: in a salt it's usually smaller, and in an alloy it also counts how the atoms share the space.", "Our own script averages the atoms' charges, and gives any maximum of the density on a bond between two like atoms of a non-metal or metalloid to those atoms.", "Electrons between the atoms, as in an electride, count as an atom's unless the density has a maximum there.", "The values leave out spin–orbit coupling."], "caution": "The crystal's structure or ground state is in some doubt; see the notes after the results.", "values": {"mean_charges_e": {"Pd": -0.02, "Au": -0.19, "Te": 0.51}, "mean_basin_volumes_Å3": {"Pd": 15.3, "Au": 17.0, "Te": 17.5}}, "structure": {"cell": {"a": 9.094, "b": 5.783, "c": 9.452}, "sites": [["Pd", "2a", 0, 0, 0], ["Pd", "2a", 0, 0, 0.4964], ["Pd", "4c", 0.2447, 0, 0.6756], ["Pd", "4c", 0.2458, 0, 0.1792], ["Pd", "4d", 0, 0.249, 0.7484], ["Pd", "4e", 0.5, 0.2489, 0.6096], ["Pd", "8f", 0.249, 0.247, 0.9282], ["Au", "2b", 0.5, 0, 0.3575], ["Te", "2b", 0.5, 0, 0.8589]], "relaxed_in": "r²SCAN", "starting_structure": "a calculated one from the Alexandria database"}, "ground_state": {"method": "r²SCAN", "program": "our DFT code", "energy_above_hull_meV_per_atom": 55, "magnetic_order": "ferromagnetic", "kind_of_order_is_decided_in_this_method": false}, "notes_on_the_results": {"notes": ["The remaining notes are on the crystal's structure and ground state.", "The magnetic order is undecided, since the lowest states are too close to rank with confidence. DFT often gives a metal weak moments that the real one lacks, so this one's may not be real."]}, "run_times": {"this_property": ["Our DFT code, r²SCAN single point with Bader charges (16 atoms, 960 k-points, spin-polarised): 5.8 min on 16 vCPUs (Intel Xeon)."]}}